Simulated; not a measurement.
{"formula": "LiIO4", "space_group": "P2_1/c", "property": "band gap", "method": {"name": "HSE06, without phonons or spin–orbit coupling, but for the values that name the coupling", "program": "dft"}, "notes": ["The change that spin–orbit coupling makes to the gap is from HSE06 made self-consistent with it.", "Coordinates of k are in the reciprocal axes of the conventional cell."], "values": {"band_gap_eV": 4.22, "gap_type": "indirect", "valence_top_at": "zone-boundary point k = (0.5, 0, 0)", "conduction_bottom_at": "Γ", "least_direct_gap_eV": 4.3, "least_direct_gap_at": "Γ", "band_gap_with_spin_orbit_eV": 4.22, "least_direct_gap_with_spin_orbit_eV": 4.31}, "structure": {"cell": {"a": 5.264, "b": 8.531, "c": 8.355, "beta": 112.83}, "sites": [["Li", "4e", 0.0821, 0.0362, 0.333], ["I", "4e", 0.3523, 0.7048, 0.5702], ["O", "4e", 0.1313, 0.6287, 0.0208], ["O", "4e", 0.2469, 0.5787, 0.3873], ["O", "4e", 0.3032, 0.2339, 0.3724], ["O", "4e", 0.3283, 0.6024, 0.7481]], "relaxed_in": "r²SCAN", "starting_structure": "a measured one from the Crystallography Open Database"}, "ground_state": {"method": "r²SCAN", "program": "dft", "energy_above_hull_meV_per_atom": 151, "band_gap_eV": 2.91, "band_gap_with_spin_orbit_eV": 2.92, "magnetic_order": "none"}, "notes_on_the_results": {"on_the_method": {"known_error": "In our tests on crystals other than halides to which it gave 4 to 6 eV, HSE06 missed 14 measured band gaps by 0.4 eV on average, nearly always too narrow, and 28 edges of absorption by as much, either way."}}, "run_times": {"this_property": ["HSE06 single point with band energies, 2 runs (24 atoms): 18 s (12 k-points, bands at 1 k-point) and 41 s (36 k-points, bands at 6 k-points) on 16 vCPUs (AMD EPYC).", "HSE06+SOC single point with band energies (24 atoms, 12 k-points, bands at 1 k-point): 87 s on 32 vCPUs (AMD EPYC).", "Together these used 62 vCPU-minutes."]}}